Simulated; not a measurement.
{"formula": "La3TiP5", "space_group": "P6_3/mcm", "property": "relaxed structure and formation energy", "method": {"name": "r²SCAN", "program": "dft", "known_error": "On compounds other than oxides and halides in our tests, it missed measured formation enthalpies by 0.06 eV per atom and volumes by 1.6% on average. Its competing phases and elements may have used any of our builds. Put on one zero, their energies agreed within 0.13 meV per atom in nine of ten, but about one magnetic run in fifty ended in another state."}, "notes": ["A learned potential took the relaxation's first steps, and DFT finished it. No distortion of lower symmetry was looked for, except any that an order of spins or orbitals brings, so the crystal may be unstable against one.", "The hull is built from a list of measured and predicted phases of these elements, in the same method. Most of those were relaxed by a learned potential and then loosely by DFT, which in a few left the potential's cell as it was.", "In our tests the cohesive energies of 22 transition metals missed by 0.4 eV per atom on average, and a compound carries its elements' errors in proportion.", "The states at the Fermi level are averaged over about 0.1 eV.", "A label such as P1 counts that element's sites, in the structure's order.", "Our list of phases has no other structure of this formula, so none was compared."], "values": {"formation_energy_eV_per_atom": -1.438, "energy_above_hull_meV_per_atom": 89, "cohesive_energy_eV_per_atom": 5.15, "band_gap_eV": 0.0, "states_at_fermi_level_per_eV_per_atom": 0.24, "unenhanced_sommerfeld_coefficient_mJ_per_K2_per_mol_of_atoms": 0.57, "density_g_per_cm3": 5.31, "volume_Å3_per_atom": 21.53, "magnetic_order": "none", "dimensions_of_bonding": 3, "is_polar": false, "nearest_neighbours_Å": {"Ti–P": 2.54, "P–P": 2.89, "La–P": 2.92}, "neighbours": {"La": "9 P at 2.92 to 3.36 Å and 2 La at 3.58 Å", "Ti": "6 P at 2.54 Å and 2 Ti at 2.89 Å [TiP₆ octahedron]", "P1": "2 P at 2.89 Å and 6 La at 3.11 Å", "P2": "2 Ti at 2.54 Å (70° apart) and 5 La (2 at 2.92, 2 at 3.16 and 1 at 3.36 Å)"}, "shortest_distances_of_other_pairs_Å": {"La–Ti": 3.64}, "lowest_mixture_of_other_formulas": [{"formula": "LaP", "space_group": "Fm-3m", "share_of_atoms": 0.444, "formation_energy_eV_per_atom": -1.823, "structure_is_from": "the Materials Project"}, {"formula": "LaP2", "space_group": "Cc", "share_of_atoms": 0.333, "formation_energy_eV_per_atom": -1.275, "structure_is_from": "the Materials Project"}, {"formula": "TiP", "space_group": "P6_3/mmc", "share_of_atoms": 0.222, "formation_energy_eV_per_atom": -1.314, "structure_is_from": "the Materials Project"}], "energy_above_that_mixture_meV_per_atom": 89}, "structure": {"cell": {"a": 8.792, "c": 5.79}, "sites": [["La", "6g", 0.3802, 0, 0.25], ["Ti", "2b", 0, 0, 0], ["P", "4d", "1/3", "2/3", 0], ["P", "6g", 0.7629, 0, 0.25]], "relaxed_in": "r²SCAN", "before_relaxation": {"source": "a calculated one from the Open Quantum Materials Database", "space_group": "P6_3/mcm", "cell": {"a": 8.783, "c": 5.704}, "sites": [["La", "6g", 0.3792, 0, 0.25], ["Ti", "2b", 0, 0, 0], ["P", "4d", "1/3", "2/3", 0], ["P", "6g", 0.7602, 0, 0.25]]}}, "notes_on_the_results": {"notes": ["Through its 9 P, La shares faces with 10 La and 2 Ti, and corners with 8 La and 4 Ti. Through its 6 P, Ti shares faces with 6 La and 2 Ti, and corners with 12 La.", "The formation energy is relative to double hcp La, ω-Ti (lower in r²SCAN than its usual form) and black P (measured enthalpies usually start from red P or else from white P, which lies higher).", "The relaxed crystal is itself among the listed phases, one built by analogy with a form of La₃TiSb₅.", "No lower state came from starting with parallel or opposed spins.", "Its electrons could fill whole bands, but these overlap the next by at least 1.09 eV."]}, "run_times": {"relaxation_and_ground_state": ["r²SCAN single point, 5 runs (18 atoms): from 11 s (96 k-points, light settings) to 21 s (96 k-points, spin-polarised, light settings) on 4 vCPUs (AMD EPYC), summing to 90 s.", "r²SCAN single point, 4 runs: from 10 s (18 atoms, 324 k-points) to 22 s (36 atoms, 48 k-points, spin-polarised, light settings) on 16 vCPUs (AMD EPYC), summing to 53 s.", "r²SCAN relaxation, 2 runs (18 atoms): 13 s (175 k-points, 5 steps) and 15 s (324 k-points, 4 steps) on 16 vCPUs (AMD EPYC).", "r²SCAN single point with band energies (18 atoms, 175 k-points, bands at 78 k-points): 12 s on 16 vCPUs (AMD EPYC).", "Together these used 31 vCPU-minutes."]}}